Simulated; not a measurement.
{"formula": "PdIn", "space_group": "P2_13", "property": "electric field gradients and quadrupole couplings", "method": {"name": "r²SCAN", "program": "our DFT code", "known_error": "In our tests on 74 crystals, 83 quadrupole couplings of various elements lay typically 10% from the measured ones, and within 25% four times in five, though small ones can be far off."}, "notes": ["The gradients are for atoms at rest. Vzz is the tensor's principal value of largest size. A coupling is the size of eQVzz/h, for the isotope's tabulated quadrupole moment Q (Stone, IAEA, INDC(NDS)-0833, 2021).", "Spin–orbit coupling is left out, which can move the gradients at and beside In. In our tests it moved some heavy elements' by next to nothing, and Bi's in Bi₂Se₃ by over half.", "The gradient at Pd is what is left of large parts that cancel. In our repeats of gradients over 0.3 × 10²¹ V/m² that passed our other checks, our DFT code's and VASP's sizes differed by over a quarter at 3 of 36 sites of Pd and 12 of 55 of Pt."], "caution": "Some of these results are doubtful; see the notes after them.", "values": {"sites": {"Pd": {"Vzz_1e21_V_per_m2": 0.56, "asymmetry": 0.0, "isotope": "105Pd", "quadrupole_coupling_size_MHz": 8.97, "highest_NQR_line_MHz": 2.69}, "In": {"Vzz_1e21_V_per_m2": -8.6, "asymmetry": 0.0, "Vzz_axis": "along ⟨111⟩ (towards a neighbouring Pd)", "isotope": "115In", "quadrupole_coupling_size_MHz": 161, "highest_NQR_line_MHz": 26.8}}}, "structure": {"cell": {"a": 5.229}, "sites": [["Pd", "4a", 0.1036, 0.1036, 0.1036], ["In", "4a", 0.4074, 0.4074, 0.4074]], "relaxed_in": "r²SCAN", "starting_structure": "a calculated one from the Alexandria database"}, "ground_state": {"method": "r²SCAN", "program": "our DFT code", "energy_above_hull_meV_per_atom": 0, "magnetic_order": "none"}, "notes_on_the_results": {"notes": ["Among the atoms of In, Vzz lies along 4 different directions.", "By Löwdin's projections, In's p orbital along the axis of Vzz holds 0.77 electrons, and the two across it 0.66 each on average. These counts move charge from anions to cations, so they compare only between sites with like neighbours, and to about 0.03 electron. In our tests an imbalance of under 0.2 electron followed the gradient poorly.", "At Pd, a coarser mesh of k-points may change the gradient by up to a quarter, or by 0.04 × 10²¹ V/m² where it is small."]}, "run_times": {"this_property": ["Our DFT code, r²SCAN single point with electric field gradients (8 atoms, 2,662 k-points): 15 s on 16 vCPUs (AMD EPYC).", "Our DFT code, r²SCAN single point with electric field gradients (8 atoms, 1,372 k-points): 32 s on 4 vCPUs (AMD EPYC).", "Our DFT code, r²SCAN single point (8 atoms, 686 k-points): 24 s on 4 vCPUs (AMD EPYC).", "Together these used 7.7 vCPU-minutes."]}}